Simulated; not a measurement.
{"formula": "Zr5Ir6Zn", "space_group": "Immm", "property": "orbital make-up of the electronic states", "method": {"name": "r²SCAN, with Löwdin's projections of the states", "program": "our DFT code", "known_error": "In our tests on 61 crystals, our DFT code and VASP agreed within 0.05 eV on a centre and 1 point on a share nine times in ten, but another choice of orbitals often changes a share by 10 to 60% of itself, and typically moves a centre by 0.1 eV, or by 0.3 for an early metal's d and 0.7 for a metal's p."}, "notes": ["Our DFT code projects the states on free atoms' orbitals, made orthogonal by Löwdin's method, and our own script averages over energy, so counts and shares are approximate.", "A shell's centre is the mean energy of the middle 80% of its filled states, over all its element's atoms, and its marks are the means around their 10% and 90% points. Its count includes its share of the bonds, so a formally empty shell has one too.", "In our tests against measurement (in arXiv:1505.05245 and arXiv:2007.11150), r²SCAN put the d states of Zn and Cd 1.6 to 3.2 eV too high.", "Energies are from the Fermi level, and states are counted down to −12 eV, or −17 for Zr 4d and Zn 3d. A shell may have gaps between its marks, so its centre is a mean and needn't be a level. Weight in a distant band can pull a mark far out, and the centre too.", "Densities of states are of both spins, and are converged to about 5%, except beside narrow peaks and in dips. Those at the Fermi level are averaged over about 0.1 eV, so beside a steep edge they take in its tail.", "The rest of the states lies in shells that aren't named, such as most elements' outer s, or in no orbital, as between the atoms. Most metals' empty p shells aren't projected on, so their neighbours' counts and shares take in part of that weight.", "These states are calculated without spin–orbit coupling, which would split Ir 5d."], "values": {"filled_shells": {"Zr 4d": {"electrons_per_atom": 3.0, "centre_eV": -3.34, "lower_mark_eV": -5.5, "upper_mark_eV": -0.6}, "Ir 5d": {"electrons_per_atom": 8.0, "centre_eV": -3.29, "lower_mark_eV": -5.0, "upper_mark_eV": -1.6}, "Zn 3d": {"electrons_per_atom": 10.0, "centre_eV": -7.36, "lower_mark_eV": -7.4, "upper_mark_eV": -6.7}}, "states_at_the_fermi_level_per_eV_per_atom": 0.58, "mean_states_per_eV_per_atom_in_ranges_from_the_fermi_level": {"−1.5 to 0 eV": 0.45, "−0.3 to 0 eV": 0.52, "0 to 0.3 eV": 0.59, "0 to 1.5 eV": 0.81}, "shares_at_the_fermi_level_percent": {"Zr 4d": 56, "Ir 5d": 27, "the rest": 17}, "states_at_the_fermi_level_per_eV_per_atom_of_its_element": {"Zr 4d": 0.77, "Ir 5d": 0.31, "Zn 3d": 0.008}}, "structure": {"cell": {"a": 4.337, "b": 7.201, "c": 13.092}, "sites": [["Zr", "2a", 0, 0, 0], ["Zr", "4i", 0, 0, 0.34], ["Zr", "4j", 0.5, 0, 0.1638], ["Ir", "4h", 0, 0.2434, 0.5], ["Ir", "8l", 0, 0.257, 0.1669], ["Zn", "2d", 0.5, 0, 0.5]], "relaxed_in": "r²SCAN", "starting_structure": "a calculated one from the Alexandria database"}, "ground_state": {"method": "r²SCAN", "program": "our DFT code", "energy_above_hull_meV_per_atom": 79, "magnetic_order": "none"}, "notes_on_the_results": {"notes": ["Within 1.5 eV of the Fermi level the density of states, per eV and atom and averaged over about 0.1 eV, is highest (1.06) at +0.85 eV. Within 1.5 eV of the Fermi level it is lowest (0.35) at −0.55 eV."]}, "run_times": {"this_property": ["Our DFT code, r²SCAN single point with density of states (12 atoms, 9×9×9 k-mesh, 16×16×16 k-mesh for the density of states): 40 s on 16 vCPUs (AMD EPYC)."]}}